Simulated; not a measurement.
{"series": "2 H at the O vacancy of amorphous SiO₂ in a stack of orthorhombic Hf₀.₅Zr₀.₅O₂(100) on amorphous SiO₂, by its depth at interface 1, orthorhombic Hf₀.₅Zr₀.₅O₂(100) under amorphous SiO₂", "what_changes": "its depth, and with it the local bonds and strain, which differ from site to site", "about": "These values are gathered from the members' own records, and the series may have further members that aren't given here. A pair of members is compared in the methods that have both. The methods disagree on it if two put it in opposite orders, each by more than any stated margin, and it's otherwise too close to tell if one is within that margin. Signs are counted likewise. A percentage is null where the mean size is within the margin. Agreement between methods doesn't show that they're right.", "quantities": [{"quantity": "the binding energy against the free atoms or radicals, in eV, with the Fermi level at mid-gap in orthorhombic Hf₀.₅Zr₀.₅O₂", "methods_and_checks": ["Plane-wave PAW DFT, with waves that fade out about a cutoff of 510 eV and end at 561, the one k-point (¼, ¼, ¼) and 0.01 eV of Gaussian smearing. The meta-GGA r²SCAN and the screened hybrid HSE06 each relaxed all the atoms, at a fixed lattice. The learned potential PET-MAD proposed the forms. Each defect is in its lowest held charge, and a group such as OH is whole unless a note says otherwise. A layer's band edges are calculated apart, in the same functional on a k-mesh, and lined up by the potential at its inner atoms. They are the bulk material's, and lack a thin layer's confinement, though a monolayer's are those of the lone sheet. A crystal's have r²SCAN's shift from spin–orbit coupling, which nothing else has, and a glass's lie in the tails of its bands. Against 10 measured activation energies of H₂'s reaction with dangling bonds and of the H's loss, with zero-point terms, HSE06 was 0.35 eV off on average (16% of their size). That missed our marks, but beat predicting no change between like cases. The others' mean misses were: HISS 0.36 eV (17%), r²SCAN 0.39 eV (18%). At the Si and Ge of a channel, its barriers counted from H₂ in the gas were on average 0.33 eV too low (21%), and its energies to free an H atom 0.48 eV too high (18%). Some of the measured barriers count from H₂ dissolved in the oxide, which could move that first error by 0.1 eV (6%) either way. Those are all in Si, SiGe, SiC or SiO₂, and no other material's, passivant's or step's energy was checked. r²SCAN's anharmonic X–H stretches were on average 2.6% from 12 measured ones, some of them on free surfaces. That failed our check, as it did no better between like cases than predicting no change. Against 10 measured levels of dangling bonds at Si and SiC under SiO₂, HSE06 was 0.58 eV off on average (28% of the gap). That failed our check, as it did no better between like cases than predicting no change. On Si its +1/0 levels were on average 0.31 eV too low (28%), and its 0/−1 levels 0.13 eV too high (12%). On SiC those of a C adatom over a second-layer C, which may not be the measured centre, were 2.01 eV too high (62%). Against 46 measured levels of main-group defects in bulk crystals, placed in the middle of such stacks' channels, HSE06 gave a value for 43, and was 0.13 eV off on average (7% of the gap). That missed our marks, but beat predicting no change between like cases. Against 24 measured levels of transition metals placed likewise, HSE06 was 0.18 eV off on average (13% of the gap). That passed our check. Against 9 measured levels in insulators, which are less surely assigned, HSE06 gave a value for 7, and was 0.54 eV off on average (8% of the insulator's calculated gap), mostly too low. That missed our marks, but beat predicting no change between like cases. Against 36 measured valence offsets at insulators, HSE06 was 0.73 eV off on average (36% of their size), mostly too low. That missed our marks, but beat predicting no change between like cases. HSE06's isotropic hyperfine couplings were a median of 22% from 9 measured ones. That missed our marks, but beat predicting no change between like cases."], "members": [{"member": "at a depth of -0.3 Å (O233, which was bonded to one Hf, one Si and one Zr)", "note": "At mid-gap HSE06 has the charge +2 when bare, and +4 with the passivant. In HSE06's charge +4 the passivant has left the vacancy's neighbours, and bonds only to O250 and O243. That charge's energies and levels are those of the open vacancy with the passivant beside it. In HSE06's charge +3 the passivant has left the vacancy's neighbours, and bonds only to O250 and O243. That charge's energies and levels are those of the open vacancy with the passivant beside it. With the passivant: In charge +4, +3 and +1 the atoms ended in different forms in HSE06 and r²SCAN, so part of their difference is one of structure. With the passivant: In HSE06's charge +1 the stack has rebonded well beyond the defect, and an atom over 5 Å away has moved by over 1 Å. Its energy and levels include that rearrangement.", "HSE06": 4.98, "HISS": 5.39, "r²SCAN": 5.06}, {"member": "at a depth of 0.6 Å (O145, which was bonded to one Hf and one Si)", "note": "At mid-gap HSE06 has the charge +2 when bare, and +4 with the passivant. In HSE06's charge +4 the passivant has left the vacancy's neighbours, and bonds only to O128 and O229. That charge's energies and levels are those of the open vacancy with the passivant beside it. Bare: In HSE06 these atoms have left their sites in the clean stack, by up to 2.1 Å: in charge +2, O135. The energies and levels of such a charge include that rearrangement. With the passivant: In HSE06 these atoms have left their sites in the clean stack, by up to 2.0 Å: in charge +4, O135. The energies and levels of such a charge include that rearrangement.", "HSE06": 4.98, "HISS": 5.31, "r²SCAN": 4.53}, {"member": "at a depth of 1.9 Å (O254, which was bonded to two Si)", "note": "At mid-gap HSE06 has the charge 0 when bare, and +2 with the passivant. In HSE06's charge +4 the passivant has left the vacancy's neighbours, and bonds only to O214 and O135. The vacancy has itself moved or spread, so that charge's energies and levels include a rearrangement, which the bare defect's may lack. In HSE06's charge +2 the passivant has left the vacancy's neighbours, and bonds only to O135 and O225. That charge's energies and levels are those of the open vacancy with the passivant beside it. In HSE06's charge 0 the added atoms are a molecule, H₂, with no bond to the stack. So they don't passivate it, and their binding energy is that molecule's own bond, less the cost of its place there. In HSE06's charge −1 the added atoms are a molecule, H₂, with no bond to the stack. So they don't passivate it, and their binding energy is that molecule's own bond, less the cost of its place there. Bare: In HSE06's charge +2 every held start rebonded, so that the defect left the site at which it was made, or spread into the glass. A level to a charge that stayed includes that rearrangement, which needn't be undone when the carrier returns. Bare: In r²SCAN charge +2 lies 0.37 eV lower, by its relaxation alone, once the defect has moved to a site nearby, which isn't counted here. Bare: In charge +2 the atoms ended in different forms in HSE06 and r²SCAN, so part of their difference is one of structure. With the passivant: In HSE06's charge +4 every held start rebonded, so that the defect left the site at which it was made, or spread into the glass. A level to a charge that stayed includes that rearrangement, which needn't be undone when the carrier returns. With the passivant: In charge +1 and −2 the atoms ended in different forms in HSE06 and r²SCAN, so part of their difference is one of structure.", "HSE06": 6.07, "HISS": 6.56, "r²SCAN": 5.68}, {"member": "at a depth of 5.7 Å (O149, which was bonded to two Si)", "note": "At mid-gap HSE06 has the charge +2 when bare, and +2 with the passivant. In HSE06's charge +4 the passivant has left the vacancy's neighbours, and bonds only to O202 and O226. That charge's energies and levels are those of the open vacancy with the passivant beside it. In HSE06's charge +3 the passivant has left the vacancy's neighbours, and bonds only to O202 and O226. That charge's energies and levels are those of the open vacancy with the passivant beside it. Bare: In HSE06 these atoms have left their sites in the clean stack, by up to 2.1 Å: in charge +2 and +1, O196. The energies and levels of such a charge include that rearrangement. Bare: In HSE06's charge +2 and +1 the stack has rebonded well beyond the defect, and an atom over 5 Å away has moved by over 1 Å. Its energy and levels include that rearrangement. With the passivant: In r²SCAN charge +4 lies 0.39 eV lower, by its relaxation alone, once the defect has moved to a site nearby, which isn't counted here. With the passivant: In HSE06 these atoms have left their sites in the clean stack, by up to 2.1 Å: in charge +4 and +3, O196; in charge +2, O237. The energies and levels of such a charge include that rearrangement. With the passivant: In HSE06's charge +4 and +3 the stack has rebonded well beyond the defect, and an atom over 5 Å away has moved by over 1 Å. Its energy and levels include that rearrangement.", "HSE06": 6.32, "HISS": 6.5, "r²SCAN": 6.3}], "agreement": {"margin": 0.05, "all methods": {"on_each_member's_sign": {"agree": 4, "disagree": 0}, "on_each_pair's_order": {"agree": 4, "disagree": 1, "too_close_to_tell": 1}}, "HISS against HSE06": {"on_each_member's_sign": {"agree": 4, "disagree": 0}, "on_each_pair's_order": {"agree": 4, "disagree": 1, "too_close_to_tell": 1}, "mean_difference": 0.352, "mean_absolute_difference_as_percent_of_the_mean_size": 6.3, "mean_absolute_difference_in_changes_between_members_as_percent_of_their_mean_size": 19.8}, "r²SCAN against HSE06": {"on_each_member's_sign": {"agree": 4, "disagree": 0}, "on_each_pair's_order": {"agree": 5, "disagree": 0, "too_close_to_tell": 1}, "mean_difference": -0.195, "mean_absolute_difference_as_percent_of_the_mean_size": 4.2, "mean_absolute_difference_in_changes_between_members_as_percent_of_their_mean_size": 38.4}}}, {"quantity": "the energy that passivation takes up, in eV, with atoms exchanged with their elements and the Fermi level at mid-gap in orthorhombic Hf₀.₅Zr₀.₅O₂", "methods_and_checks": ["Plane-wave PAW DFT, with waves that fade out about a cutoff of 510 eV and end at 561, the one k-point (¼, ¼, ¼) and 0.01 eV of Gaussian smearing. The meta-GGA r²SCAN and the screened hybrid HSE06 each relaxed all the atoms, at a fixed lattice. The learned potential PET-MAD proposed the forms. Each defect is in its lowest held charge, and a group such as OH is whole unless a note says otherwise. A layer's band edges are calculated apart, in the same functional on a k-mesh, and lined up by the potential at its inner atoms. They are the bulk material's, and lack a thin layer's confinement, though a monolayer's are those of the lone sheet. A crystal's have r²SCAN's shift from spin–orbit coupling, which nothing else has, and a glass's lie in the tails of its bands. Against 10 measured activation energies of H₂'s reaction with dangling bonds and of the H's loss, with zero-point terms, HSE06 was 0.35 eV off on average (16% of their size). That missed our marks, but beat predicting no change between like cases. The others' mean misses were: HISS 0.36 eV (17%), r²SCAN 0.39 eV (18%). At the Si and Ge of a channel, its barriers counted from H₂ in the gas were on average 0.33 eV too low (21%), and its energies to free an H atom 0.48 eV too high (18%). Some of the measured barriers count from H₂ dissolved in the oxide, which could move that first error by 0.1 eV (6%) either way. Those are all in Si, SiGe, SiC or SiO₂, and no other material's, passivant's or step's energy was checked. r²SCAN's anharmonic X–H stretches were on average 2.6% from 12 measured ones, some of them on free surfaces. That failed our check, as it did no better between like cases than predicting no change. Against 10 measured levels of dangling bonds at Si and SiC under SiO₂, HSE06 was 0.58 eV off on average (28% of the gap). That failed our check, as it did no better between like cases than predicting no change. On Si its +1/0 levels were on average 0.31 eV too low (28%), and its 0/−1 levels 0.13 eV too high (12%). On SiC those of a C adatom over a second-layer C, which may not be the measured centre, were 2.01 eV too high (62%). Against 46 measured levels of main-group defects in bulk crystals, placed in the middle of such stacks' channels, HSE06 gave a value for 43, and was 0.13 eV off on average (7% of the gap). That missed our marks, but beat predicting no change between like cases. Against 24 measured levels of transition metals placed likewise, HSE06 was 0.18 eV off on average (13% of the gap). That passed our check. Against 9 measured levels in insulators, which are less surely assigned, HSE06 gave a value for 7, and was 0.54 eV off on average (8% of the insulator's calculated gap), mostly too low. That missed our marks, but beat predicting no change between like cases. Against 36 measured valence offsets at insulators, HSE06 was 0.73 eV off on average (36% of their size), mostly too low. That missed our marks, but beat predicting no change between like cases. HSE06's isotropic hyperfine couplings were a median of 22% from 9 measured ones. That missed our marks, but beat predicting no change between like cases."], "members": [{"member": "at a depth of -0.3 Å (O233, which was bonded to one Hf, one Si and one Zr)", "note": "At mid-gap HSE06 has the charge +2 when bare, and +4 with the passivant. In HSE06's charge +4 the passivant has left the vacancy's neighbours, and bonds only to O250 and O243. That charge's energies and levels are those of the open vacancy with the passivant beside it. In HSE06's charge +3 the passivant has left the vacancy's neighbours, and bonds only to O250 and O243. That charge's energies and levels are those of the open vacancy with the passivant beside it. With the passivant: In charge +4, +3 and +1 the atoms ended in different forms in HSE06 and r²SCAN, so part of their difference is one of structure. With the passivant: In HSE06's charge +1 the stack has rebonded well beyond the defect, and an atom over 5 Å away has moved by over 1 Å. Its energy and levels include that rearrangement.", "HISS": -0.86, "r²SCAN": -0.39}, {"member": "at a depth of 0.6 Å (O145, which was bonded to one Hf and one Si)", "note": "At mid-gap HSE06 has the charge +2 when bare, and +4 with the passivant. In HSE06's charge +4 the passivant has left the vacancy's neighbours, and bonds only to O128 and O229. That charge's energies and levels are those of the open vacancy with the passivant beside it. Bare: In HSE06 these atoms have left their sites in the clean stack, by up to 2.1 Å: in charge +2, O135. The energies and levels of such a charge include that rearrangement. With the passivant: In HSE06 these atoms have left their sites in the clean stack, by up to 2.0 Å: in charge +4, O135. The energies and levels of such a charge include that rearrangement.", "r²SCAN": 0.14}, {"member": "at a depth of 1.9 Å (O254, which was bonded to two Si)", "note": "At mid-gap HSE06 has the charge 0 when bare, and +2 with the passivant. In HSE06's charge +4 the passivant has left the vacancy's neighbours, and bonds only to O214 and O135. The vacancy has itself moved or spread, so that charge's energies and levels include a rearrangement, which the bare defect's may lack. In HSE06's charge +2 the passivant has left the vacancy's neighbours, and bonds only to O135 and O225. That charge's energies and levels are those of the open vacancy with the passivant beside it. In HSE06's charge 0 the added atoms are a molecule, H₂, with no bond to the stack. So they don't passivate it, and their binding energy is that molecule's own bond, less the cost of its place there. In HSE06's charge −1 the added atoms are a molecule, H₂, with no bond to the stack. So they don't passivate it, and their binding energy is that molecule's own bond, less the cost of its place there. Bare: In HSE06's charge +2 every held start rebonded, so that the defect left the site at which it was made, or spread into the glass. A level to a charge that stayed includes that rearrangement, which needn't be undone when the carrier returns. Bare: In r²SCAN charge +2 lies 0.37 eV lower, by its relaxation alone, once the defect has moved to a site nearby, which isn't counted here. Bare: In charge +2 the atoms ended in different forms in HSE06 and r²SCAN, so part of their difference is one of structure. With the passivant: In HSE06's charge +4 every held start rebonded, so that the defect left the site at which it was made, or spread into the glass. A level to a charge that stayed includes that rearrangement, which needn't be undone when the carrier returns. With the passivant: In charge +1 and −2 the atoms ended in different forms in HSE06 and r²SCAN, so part of their difference is one of structure.", "HSE06": -1.54, "HISS": -2.03, "r²SCAN": -1.01}, {"member": "at a depth of 5.7 Å (O149, which was bonded to two Si)", "note": "At mid-gap HSE06 has the charge +2 when bare, and +2 with the passivant. In HSE06's charge +4 the passivant has left the vacancy's neighbours, and bonds only to O202 and O226. That charge's energies and levels are those of the open vacancy with the passivant beside it. In HSE06's charge +3 the passivant has left the vacancy's neighbours, and bonds only to O202 and O226. That charge's energies and levels are those of the open vacancy with the passivant beside it. Bare: In HSE06 these atoms have left their sites in the clean stack, by up to 2.1 Å: in charge +2 and +1, O196. The energies and levels of such a charge include that rearrangement. Bare: In HSE06's charge +2 and +1 the stack has rebonded well beyond the defect, and an atom over 5 Å away has moved by over 1 Å. Its energy and levels include that rearrangement. With the passivant: In r²SCAN charge +4 lies 0.39 eV lower, by its relaxation alone, once the defect has moved to a site nearby, which isn't counted here. With the passivant: In HSE06 these atoms have left their sites in the clean stack, by up to 2.1 Å: in charge +4 and +3, O196; in charge +2, O237. The energies and levels of such a charge include that rearrangement. With the passivant: In HSE06's charge +4 and +3 the stack has rebonded well beyond the defect, and an atom over 5 Å away has moved by over 1 Å. Its energy and levels include that rearrangement.", "HSE06": -1.79, "HISS": -1.97}]}, {"quantity": "the level +4/+3 with the passivant, in eV over the valence edge of orthorhombic Hf₀.₅Zr₀.₅O₂", "methods_and_checks": ["Plane-wave PAW DFT, with waves that fade out about a cutoff of 510 eV and end at 561, the one k-point (¼, ¼, ¼) and 0.01 eV of Gaussian smearing. The meta-GGA r²SCAN and the screened hybrid HSE06 each relaxed all the atoms, at a fixed lattice. The learned potential PET-MAD proposed the forms. Each defect is in its lowest held charge, and a group such as OH is whole unless a note says otherwise. A layer's band edges are calculated apart, in the same functional on a k-mesh, and lined up by the potential at its inner atoms. They are the bulk material's, and lack a thin layer's confinement, though a monolayer's are those of the lone sheet. A crystal's have r²SCAN's shift from spin–orbit coupling, which nothing else has, and a glass's lie in the tails of its bands. Against 10 measured activation energies of H₂'s reaction with dangling bonds and of the H's loss, with zero-point terms, HSE06 was 0.35 eV off on average (16% of their size). That missed our marks, but beat predicting no change between like cases. The others' mean misses were: HISS 0.36 eV (17%), r²SCAN 0.39 eV (18%). At the Si and Ge of a channel, its barriers counted from H₂ in the gas were on average 0.33 eV too low (21%), and its energies to free an H atom 0.48 eV too high (18%). Some of the measured barriers count from H₂ dissolved in the oxide, which could move that first error by 0.1 eV (6%) either way. Those are all in Si, SiGe, SiC or SiO₂, and no other material's, passivant's or step's energy was checked. r²SCAN's anharmonic X–H stretches were on average 2.6% from 12 measured ones, some of them on free surfaces. That failed our check, as it did no better between like cases than predicting no change. Against 10 measured levels of dangling bonds at Si and SiC under SiO₂, HSE06 was 0.58 eV off on average (28% of the gap). That failed our check, as it did no better between like cases than predicting no change. On Si its +1/0 levels were on average 0.31 eV too low (28%), and its 0/−1 levels 0.13 eV too high (12%). On SiC those of a C adatom over a second-layer C, which may not be the measured centre, were 2.01 eV too high (62%). Against 46 measured levels of main-group defects in bulk crystals, placed in the middle of such stacks' channels, HSE06 gave a value for 43, and was 0.13 eV off on average (7% of the gap). That missed our marks, but beat predicting no change between like cases. Against 24 measured levels of transition metals placed likewise, HSE06 was 0.18 eV off on average (13% of the gap). That passed our check. Against 9 measured levels in insulators, which are less surely assigned, HSE06 gave a value for 7, and was 0.54 eV off on average (8% of the insulator's calculated gap), mostly too low. That missed our marks, but beat predicting no change between like cases. Against 36 measured valence offsets at insulators, HSE06 was 0.73 eV off on average (36% of their size), mostly too low. That missed our marks, but beat predicting no change between like cases. HSE06's isotropic hyperfine couplings were a median of 22% from 9 measured ones. That missed our marks, but beat predicting no change between like cases."], "members": [{"member": "at a depth of -0.3 Å (O233, which was bonded to one Hf, one Si and one Zr)", "note": "In HSE06 these two charges are never the lowest together. In HSE06's charge +4 the passivant has left the vacancy's neighbours, and bonds only to O250 and O243. That charge's energies and levels are those of the open vacancy with the passivant beside it. In HSE06's charge +3 the passivant has left the vacancy's neighbours, and bonds only to O250 and O243. That charge's energies and levels are those of the open vacancy with the passivant beside it. With the passivant: In charge +4, +3 and +1 the atoms ended in different forms in HSE06 and r²SCAN, so part of their difference is one of structure. With the passivant: In HSE06's charge +1 the stack has rebonded well beyond the defect, and an atom over 5 Å away has moved by over 1 Å. Its energy and levels include that rearrangement.", "HSE06": 4.15, "HISS": 4.64, "TASK": 3.79, "r²SCAN": 3.91}, {"member": "at a depth of 5.7 Å (O149, which was bonded to two Si)", "note": "In HSE06 these two charges are never the lowest together. In HSE06's charge +4 the passivant has left the vacancy's neighbours, and bonds only to O202 and O226. That charge's energies and levels are those of the open vacancy with the passivant beside it. In HSE06's charge +3 the passivant has left the vacancy's neighbours, and bonds only to O202 and O226. That charge's energies and levels are those of the open vacancy with the passivant beside it. Bare: In HSE06 these atoms have left their sites in the clean stack, by up to 2.1 Å: in charge +2 and +1, O196. The energies and levels of such a charge include that rearrangement. Bare: In HSE06's charge +2 and +1 the stack has rebonded well beyond the defect, and an atom over 5 Å away has moved by over 1 Å. Its energy and levels include that rearrangement. With the passivant: In r²SCAN charge +4 lies 0.39 eV lower, by its relaxation alone, once the defect has moved to a site nearby, which isn't counted here. With the passivant: In HSE06 these atoms have left their sites in the clean stack, by up to 2.1 Å: in charge +4 and +3, O196; in charge +2, O237. The energies and levels of such a charge include that rearrangement. With the passivant: In HSE06's charge +4 and +3 the stack has rebonded well beyond the defect, and an atom over 5 Å away has moved by over 1 Å. Its energy and levels include that rearrangement."}]}, {"quantity": "the level +4/+2 with the passivant, in eV over the valence edge of orthorhombic Hf₀.₅Zr₀.₅O₂", "methods_and_checks": ["Plane-wave PAW DFT, with waves that fade out about a cutoff of 510 eV and end at 561, the one k-point (¼, ¼, ¼) and 0.01 eV of Gaussian smearing. The meta-GGA r²SCAN and the screened hybrid HSE06 each relaxed all the atoms, at a fixed lattice. The learned potential PET-MAD proposed the forms. Each defect is in its lowest held charge, and a group such as OH is whole unless a note says otherwise. A layer's band edges are calculated apart, in the same functional on a k-mesh, and lined up by the potential at its inner atoms. They are the bulk material's, and lack a thin layer's confinement, though a monolayer's are those of the lone sheet. A crystal's have r²SCAN's shift from spin–orbit coupling, which nothing else has, and a glass's lie in the tails of its bands. Against 10 measured activation energies of H₂'s reaction with dangling bonds and of the H's loss, with zero-point terms, HSE06 was 0.35 eV off on average (16% of their size). That missed our marks, but beat predicting no change between like cases. The others' mean misses were: HISS 0.36 eV (17%), r²SCAN 0.39 eV (18%). At the Si and Ge of a channel, its barriers counted from H₂ in the gas were on average 0.33 eV too low (21%), and its energies to free an H atom 0.48 eV too high (18%). Some of the measured barriers count from H₂ dissolved in the oxide, which could move that first error by 0.1 eV (6%) either way. Those are all in Si, SiGe, SiC or SiO₂, and no other material's, passivant's or step's energy was checked. r²SCAN's anharmonic X–H stretches were on average 2.6% from 12 measured ones, some of them on free surfaces. That failed our check, as it did no better between like cases than predicting no change. Against 10 measured levels of dangling bonds at Si and SiC under SiO₂, HSE06 was 0.58 eV off on average (28% of the gap). That failed our check, as it did no better between like cases than predicting no change. On Si its +1/0 levels were on average 0.31 eV too low (28%), and its 0/−1 levels 0.13 eV too high (12%). On SiC those of a C adatom over a second-layer C, which may not be the measured centre, were 2.01 eV too high (62%). Against 46 measured levels of main-group defects in bulk crystals, placed in the middle of such stacks' channels, HSE06 gave a value for 43, and was 0.13 eV off on average (7% of the gap). That missed our marks, but beat predicting no change between like cases. Against 24 measured levels of transition metals placed likewise, HSE06 was 0.18 eV off on average (13% of the gap). That passed our check. Against 9 measured levels in insulators, which are less surely assigned, HSE06 gave a value for 7, and was 0.54 eV off on average (8% of the insulator's calculated gap), mostly too low. That missed our marks, but beat predicting no change between like cases. Against 36 measured valence offsets at insulators, HSE06 was 0.73 eV off on average (36% of their size), mostly too low. That missed our marks, but beat predicting no change between like cases. HSE06's isotropic hyperfine couplings were a median of 22% from 9 measured ones. That missed our marks, but beat predicting no change between like cases."], "members": [{"member": "at a depth of -0.3 Å (O233, which was bonded to one Hf, one Si and one Zr)", "note": "In HSE06's charge +4 the passivant has left the vacancy's neighbours, and bonds only to O250 and O243. That charge's energies and levels are those of the open vacancy with the passivant beside it. In HSE06's charge +3 the passivant has left the vacancy's neighbours, and bonds only to O250 and O243. That charge's energies and levels are those of the open vacancy with the passivant beside it. With the passivant: In charge +4, +3 and +1 the atoms ended in different forms in HSE06 and r²SCAN, so part of their difference is one of structure. With the passivant: In HSE06's charge +1 the stack has rebonded well beyond the defect, and an atom over 5 Å away has moved by over 1 Å. Its energy and levels include that rearrangement.", "HSE06": 2.81, "HISS": 3.41, "TASK": 2.03, "r²SCAN": 1.98}, {"member": "at a depth of 0.6 Å (O145, which was bonded to one Hf and one Si)", "note": "In HSE06's charge +4 the passivant has left the vacancy's neighbours, and bonds only to O128 and O229. That charge's energies and levels are those of the open vacancy with the passivant beside it. Bare: In HSE06 these atoms have left their sites in the clean stack, by up to 2.1 Å: in charge +2, O135. The energies and levels of such a charge include that rearrangement. With the passivant: In HSE06 these atoms have left their sites in the clean stack, by up to 2.0 Å: in charge +4, O135. The energies and levels of such a charge include that rearrangement.", "HSE06": 3.13, "HISS": 3.66, "TASK": 2.76, "r²SCAN": 2.22}, {"member": "at a depth of 1.9 Å (O254, which was bonded to two Si)", "note": "In HSE06's charge +4 the passivant has left the vacancy's neighbours, and bonds only to O214 and O135. The vacancy has itself moved or spread, so that charge's energies and levels include a rearrangement, which the bare defect's may lack. In HSE06's charge +2 the passivant has left the vacancy's neighbours, and bonds only to O135 and O225. That charge's energies and levels are those of the open vacancy with the passivant beside it. In HSE06's charge 0 the added atoms are a molecule, H₂, with no bond to the stack. So they don't passivate it, and their binding energy is that molecule's own bond, less the cost of its place there. In HSE06's charge −1 the added atoms are a molecule, H₂, with no bond to the stack. So they don't passivate it, and their binding energy is that molecule's own bond, less the cost of its place there. Bare: In HSE06's charge +2 every held start rebonded, so that the defect left the site at which it was made, or spread into the glass. A level to a charge that stayed includes that rearrangement, which needn't be undone when the carrier returns. Bare: In r²SCAN charge +2 lies 0.37 eV lower, by its relaxation alone, once the defect has moved to a site nearby, which isn't counted here. Bare: In charge +2 the atoms ended in different forms in HSE06 and r²SCAN, so part of their difference is one of structure. With the passivant: In HSE06's charge +4 every held start rebonded, so that the defect left the site at which it was made, or spread into the glass. A level to a charge that stayed includes that rearrangement, which needn't be undone when the carrier returns. With the passivant: In charge +1 and −2 the atoms ended in different forms in HSE06 and r²SCAN, so part of their difference is one of structure.", "HSE06": 1.91, "HISS": 2.44, "TASK": 1.57, "r²SCAN": 1.03}, {"member": "at a depth of 5.7 Å (O149, which was bonded to two Si)", "note": "In HSE06's charge +4 the passivant has left the vacancy's neighbours, and bonds only to O202 and O226. That charge's energies and levels are those of the open vacancy with the passivant beside it. In HSE06's charge +3 the passivant has left the vacancy's neighbours, and bonds only to O202 and O226. That charge's energies and levels are those of the open vacancy with the passivant beside it. Bare: In HSE06 these atoms have left their sites in the clean stack, by up to 2.1 Å: in charge +2 and +1, O196. The energies and levels of such a charge include that rearrangement. Bare: In HSE06's charge +2 and +1 the stack has rebonded well beyond the defect, and an atom over 5 Å away has moved by over 1 Å. Its energy and levels include that rearrangement. With the passivant: In r²SCAN charge +4 lies 0.39 eV lower, by its relaxation alone, once the defect has moved to a site nearby, which isn't counted here. With the passivant: In HSE06 these atoms have left their sites in the clean stack, by up to 2.1 Å: in charge +4 and +3, O196; in charge +2, O237. The energies and levels of such a charge include that rearrangement. With the passivant: In HSE06's charge +4 and +3 the stack has rebonded well beyond the defect, and an atom over 5 Å away has moved by over 1 Å. Its energy and levels include that rearrangement.", "HSE06": 0.69, "HISS": 1.26, "TASK": 0.03, "r²SCAN": -0.03}], "agreement": {"margin": 0.05, "HISS against HSE06": {"on_each_member's_sign": {"agree": 4, "disagree": 0}, "on_each_pair's_order": {"agree": 6, "disagree": 0}, "mean_difference": 0.558, "mean_absolute_difference_as_percent_of_the_mean_size": 26.1, "mean_absolute_difference_in_changes_between_members_as_percent_of_their_mean_size": 3.0}, "TASK against HSE06": {"on_each_member's_sign": {"agree": 3, "disagree": 0, "too_close_to_tell": 1}, "on_each_pair's_order": {"agree": 6, "disagree": 0}, "mean_difference": -0.538, "mean_absolute_difference_as_percent_of_the_mean_size": 25.2, "mean_absolute_difference_in_changes_between_members_as_percent_of_their_mean_size": 19.6}, "r²SCAN against HSE06": {"on_each_member's_sign": {"agree": 3, "disagree": 0, "too_close_to_tell": 1}, "on_each_pair's_order": {"agree": 6, "disagree": 0}, "mean_difference": -0.835, "mean_absolute_difference_as_percent_of_the_mean_size": 39.1, "mean_absolute_difference_in_changes_between_members_as_percent_of_their_mean_size": 7.5}}}, {"quantity": "the level +3/+2 with the passivant, in eV over the valence edge of orthorhombic Hf₀.₅Zr₀.₅O₂", "methods_and_checks": ["Plane-wave PAW DFT, with waves that fade out about a cutoff of 510 eV and end at 561, the one k-point (¼, ¼, ¼) and 0.01 eV of Gaussian smearing. The meta-GGA r²SCAN and the screened hybrid HSE06 each relaxed all the atoms, at a fixed lattice. The learned potential PET-MAD proposed the forms. Each defect is in its lowest held charge, and a group such as OH is whole unless a note says otherwise. A layer's band edges are calculated apart, in the same functional on a k-mesh, and lined up by the potential at its inner atoms. They are the bulk material's, and lack a thin layer's confinement, though a monolayer's are those of the lone sheet. A crystal's have r²SCAN's shift from spin–orbit coupling, which nothing else has, and a glass's lie in the tails of its bands. Against 10 measured activation energies of H₂'s reaction with dangling bonds and of the H's loss, with zero-point terms, HSE06 was 0.35 eV off on average (16% of their size). That missed our marks, but beat predicting no change between like cases. The others' mean misses were: HISS 0.36 eV (17%), r²SCAN 0.39 eV (18%). At the Si and Ge of a channel, its barriers counted from H₂ in the gas were on average 0.33 eV too low (21%), and its energies to free an H atom 0.48 eV too high (18%). Some of the measured barriers count from H₂ dissolved in the oxide, which could move that first error by 0.1 eV (6%) either way. Those are all in Si, SiGe, SiC or SiO₂, and no other material's, passivant's or step's energy was checked. r²SCAN's anharmonic X–H stretches were on average 2.6% from 12 measured ones, some of them on free surfaces. That failed our check, as it did no better between like cases than predicting no change. Against 10 measured levels of dangling bonds at Si and SiC under SiO₂, HSE06 was 0.58 eV off on average (28% of the gap). That failed our check, as it did no better between like cases than predicting no change. On Si its +1/0 levels were on average 0.31 eV too low (28%), and its 0/−1 levels 0.13 eV too high (12%). On SiC those of a C adatom over a second-layer C, which may not be the measured centre, were 2.01 eV too high (62%). Against 46 measured levels of main-group defects in bulk crystals, placed in the middle of such stacks' channels, HSE06 gave a value for 43, and was 0.13 eV off on average (7% of the gap). That missed our marks, but beat predicting no change between like cases. Against 24 measured levels of transition metals placed likewise, HSE06 was 0.18 eV off on average (13% of the gap). That passed our check. Against 9 measured levels in insulators, which are less surely assigned, HSE06 gave a value for 7, and was 0.54 eV off on average (8% of the insulator's calculated gap), mostly too low. That missed our marks, but beat predicting no change between like cases. Against 36 measured valence offsets at insulators, HSE06 was 0.73 eV off on average (36% of their size), mostly too low. That missed our marks, but beat predicting no change between like cases. HSE06's isotropic hyperfine couplings were a median of 22% from 9 measured ones. That missed our marks, but beat predicting no change between like cases."], "members": [{"member": "at a depth of -0.3 Å (O233, which was bonded to one Hf, one Si and one Zr)", "note": "In HSE06 these two charges are never the lowest together. In HSE06's charge +4 the passivant has left the vacancy's neighbours, and bonds only to O250 and O243. That charge's energies and levels are those of the open vacancy with the passivant beside it. In HSE06's charge +3 the passivant has left the vacancy's neighbours, and bonds only to O250 and O243. That charge's energies and levels are those of the open vacancy with the passivant beside it. With the passivant: In charge +4, +3 and +1 the atoms ended in different forms in HSE06 and r²SCAN, so part of their difference is one of structure. With the passivant: In HSE06's charge +1 the stack has rebonded well beyond the defect, and an atom over 5 Å away has moved by over 1 Å. Its energy and levels include that rearrangement.", "HSE06": 1.47, "HISS": 2.17, "TASK": 0.28, "r²SCAN": 0.05}, {"member": "at a depth of 5.7 Å (O149, which was bonded to two Si)", "note": "In HSE06 these two charges are never the lowest together. In HSE06's charge +4 the passivant has left the vacancy's neighbours, and bonds only to O202 and O226. That charge's energies and levels are those of the open vacancy with the passivant beside it. In HSE06's charge +3 the passivant has left the vacancy's neighbours, and bonds only to O202 and O226. That charge's energies and levels are those of the open vacancy with the passivant beside it. Bare: In HSE06 these atoms have left their sites in the clean stack, by up to 2.1 Å: in charge +2 and +1, O196. The energies and levels of such a charge include that rearrangement. Bare: In HSE06's charge +2 and +1 the stack has rebonded well beyond the defect, and an atom over 5 Å away has moved by over 1 Å. Its energy and levels include that rearrangement. With the passivant: In r²SCAN charge +4 lies 0.39 eV lower, by its relaxation alone, once the defect has moved to a site nearby, which isn't counted here. With the passivant: In HSE06 these atoms have left their sites in the clean stack, by up to 2.1 Å: in charge +4 and +3, O196; in charge +2, O237. The energies and levels of such a charge include that rearrangement. With the passivant: In HSE06's charge +4 and +3 the stack has rebonded well beyond the defect, and an atom over 5 Å away has moved by over 1 Å. Its energy and levels include that rearrangement.", "HSE06": -0.25, "HISS": 0.22, "TASK": -0.88, "r²SCAN": -0.87}], "agreement": {"margin": 0.05, "HISS against HSE06": {"on_each_member's_sign": {"agree": 1, "disagree": 1}, "on_each_pair's_order": {"agree": 1, "disagree": 0}, "mean_difference": 0.585, "mean_absolute_difference_as_percent_of_the_mean_size": 68.0, "mean_absolute_difference_in_changes_between_members_as_percent_of_their_mean_size": 13.4}, "TASK against HSE06": {"on_each_member's_sign": {"agree": 2, "disagree": 0}, "on_each_pair's_order": {"agree": 1, "disagree": 0}, "mean_difference": -0.91, "mean_absolute_difference_as_percent_of_the_mean_size": 105.8, "mean_absolute_difference_in_changes_between_members_as_percent_of_their_mean_size": 32.6}, "r²SCAN against HSE06": {"on_each_member's_sign": {"agree": 1, "disagree": 0, "too_close_to_tell": 1}, "on_each_pair's_order": {"agree": 1, "disagree": 0}, "mean_difference": -1.02, "mean_absolute_difference_as_percent_of_the_mean_size": 118.6, "mean_absolute_difference_in_changes_between_members_as_percent_of_their_mean_size": 46.5}}}, {"quantity": "the level +2/+1 with the passivant, in eV over the valence edge of orthorhombic Hf₀.₅Zr₀.₅O₂", "methods_and_checks": ["Plane-wave PAW DFT, with waves that fade out about a cutoff of 510 eV and end at 561, the one k-point (¼, ¼, ¼) and 0.01 eV of Gaussian smearing. The meta-GGA r²SCAN and the screened hybrid HSE06 each relaxed all the atoms, at a fixed lattice. The learned potential PET-MAD proposed the forms. Each defect is in its lowest held charge, and a group such as OH is whole unless a note says otherwise. A layer's band edges are calculated apart, in the same functional on a k-mesh, and lined up by the potential at its inner atoms. They are the bulk material's, and lack a thin layer's confinement, though a monolayer's are those of the lone sheet. A crystal's have r²SCAN's shift from spin–orbit coupling, which nothing else has, and a glass's lie in the tails of its bands. Against 10 measured activation energies of H₂'s reaction with dangling bonds and of the H's loss, with zero-point terms, HSE06 was 0.35 eV off on average (16% of their size). That missed our marks, but beat predicting no change between like cases. The others' mean misses were: HISS 0.36 eV (17%), r²SCAN 0.39 eV (18%). At the Si and Ge of a channel, its barriers counted from H₂ in the gas were on average 0.33 eV too low (21%), and its energies to free an H atom 0.48 eV too high (18%). Some of the measured barriers count from H₂ dissolved in the oxide, which could move that first error by 0.1 eV (6%) either way. Those are all in Si, SiGe, SiC or SiO₂, and no other material's, passivant's or step's energy was checked. r²SCAN's anharmonic X–H stretches were on average 2.6% from 12 measured ones, some of them on free surfaces. That failed our check, as it did no better between like cases than predicting no change. Against 10 measured levels of dangling bonds at Si and SiC under SiO₂, HSE06 was 0.58 eV off on average (28% of the gap). That failed our check, as it did no better between like cases than predicting no change. On Si its +1/0 levels were on average 0.31 eV too low (28%), and its 0/−1 levels 0.13 eV too high (12%). On SiC those of a C adatom over a second-layer C, which may not be the measured centre, were 2.01 eV too high (62%). Against 46 measured levels of main-group defects in bulk crystals, placed in the middle of such stacks' channels, HSE06 gave a value for 43, and was 0.13 eV off on average (7% of the gap). That missed our marks, but beat predicting no change between like cases. Against 24 measured levels of transition metals placed likewise, HSE06 was 0.18 eV off on average (13% of the gap). That passed our check. Against 9 measured levels in insulators, which are less surely assigned, HSE06 gave a value for 7, and was 0.54 eV off on average (8% of the insulator's calculated gap), mostly too low. That missed our marks, but beat predicting no change between like cases. Against 36 measured valence offsets at insulators, HSE06 was 0.73 eV off on average (36% of their size), mostly too low. That missed our marks, but beat predicting no change between like cases. HSE06's isotropic hyperfine couplings were a median of 22% from 9 measured ones. That missed our marks, but beat predicting no change between like cases."], "members": [{"member": "at a depth of -0.3 Å (O233, which was bonded to one Hf, one Si and one Zr)", "note": "In HSE06 these two charges are never the lowest together. In HSE06's charge +4 the passivant has left the vacancy's neighbours, and bonds only to O250 and O243. That charge's energies and levels are those of the open vacancy with the passivant beside it. In HSE06's charge +3 the passivant has left the vacancy's neighbours, and bonds only to O250 and O243. That charge's energies and levels are those of the open vacancy with the passivant beside it. With the passivant: In charge +4, +3 and +1 the atoms ended in different forms in HSE06 and r²SCAN, so part of their difference is one of structure. With the passivant: In HSE06's charge +1 the stack has rebonded well beyond the defect, and an atom over 5 Å away has moved by over 1 Å. Its energy and levels include that rearrangement.", "HSE06": 4.78, "HISS": 5.36, "TASK": 4.33, "r²SCAN": 3.97}, {"member": "at a depth of 0.6 Å (O145, which was bonded to one Hf and one Si)", "note": "In HSE06 these two charges are never the lowest together. In HSE06's charge +4 the passivant has left the vacancy's neighbours, and bonds only to O128 and O229. That charge's energies and levels are those of the open vacancy with the passivant beside it. Bare: In HSE06 these atoms have left their sites in the clean stack, by up to 2.1 Å: in charge +2, O135. The energies and levels of such a charge include that rearrangement. With the passivant: In HSE06 these atoms have left their sites in the clean stack, by up to 2.0 Å: in charge +4, O135. The energies and levels of such a charge include that rearrangement.", "HSE06": 4.78, "HISS": 5.44, "TASK": 4.43, "r²SCAN": 3.95}, {"member": "at a depth of 1.9 Å (O254, which was bonded to two Si)", "note": "In HSE06 these two charges are never the lowest together. In HSE06's charge +4 the passivant has left the vacancy's neighbours, and bonds only to O214 and O135. The vacancy has itself moved or spread, so that charge's energies and levels include a rearrangement, which the bare defect's may lack. In HSE06's charge +2 the passivant has left the vacancy's neighbours, and bonds only to O135 and O225. That charge's energies and levels are those of the open vacancy with the passivant beside it. In HSE06's charge 0 the added atoms are a molecule, H₂, with no bond to the stack. So they don't passivate it, and their binding energy is that molecule's own bond, less the cost of its place there. In HSE06's charge −1 the added atoms are a molecule, H₂, with no bond to the stack. So they don't passivate it, and their binding energy is that molecule's own bond, less the cost of its place there. Bare: In HSE06's charge +2 every held start rebonded, so that the defect left the site at which it was made, or spread into the glass. A level to a charge that stayed includes that rearrangement, which needn't be undone when the carrier returns. Bare: In r²SCAN charge +2 lies 0.37 eV lower, by its relaxation alone, once the defect has moved to a site nearby, which isn't counted here. Bare: In charge +2 the atoms ended in different forms in HSE06 and r²SCAN, so part of their difference is one of structure. With the passivant: In HSE06's charge +4 every held start rebonded, so that the defect left the site at which it was made, or spread into the glass. A level to a charge that stayed includes that rearrangement, which needn't be undone when the carrier returns. With the passivant: In charge +1 and −2 the atoms ended in different forms in HSE06 and r²SCAN, so part of their difference is one of structure.", "HSE06": 5.36, "HISS": 5.91, "TASK": 5.04, "r²SCAN": 4.69}, {"member": "at a depth of 5.7 Å (O149, which was bonded to two Si)", "note": "In HSE06 these two charges are never the lowest together. In HSE06's charge +4 the passivant has left the vacancy's neighbours, and bonds only to O202 and O226. That charge's energies and levels are those of the open vacancy with the passivant beside it. In HSE06's charge +3 the passivant has left the vacancy's neighbours, and bonds only to O202 and O226. That charge's energies and levels are those of the open vacancy with the passivant beside it. Bare: In HSE06 these atoms have left their sites in the clean stack, by up to 2.1 Å: in charge +2 and +1, O196. The energies and levels of such a charge include that rearrangement. Bare: In HSE06's charge +2 and +1 the stack has rebonded well beyond the defect, and an atom over 5 Å away has moved by over 1 Å. Its energy and levels include that rearrangement. With the passivant: In r²SCAN charge +4 lies 0.39 eV lower, by its relaxation alone, once the defect has moved to a site nearby, which isn't counted here. With the passivant: In HSE06 these atoms have left their sites in the clean stack, by up to 2.1 Å: in charge +4 and +3, O196; in charge +2, O237. The energies and levels of such a charge include that rearrangement. With the passivant: In HSE06's charge +4 and +3 the stack has rebonded well beyond the defect, and an atom over 5 Å away has moved by over 1 Å. Its energy and levels include that rearrangement.", "HSE06": 5.29, "HISS": 5.96, "TASK": 4.97, "r²SCAN": 4.29}], "agreement": {"margin": 0.05, "HISS against HSE06": {"on_each_member's_sign": {"agree": 4, "disagree": 0}, "on_each_pair's_order": {"agree": 4, "disagree": 0, "too_close_to_tell": 2}, "mean_difference": 0.615, "mean_absolute_difference_as_percent_of_the_mean_size": 12.2, "mean_absolute_difference_in_changes_between_members_as_percent_of_their_mean_size": 19.6}, "TASK against HSE06": {"on_each_member's_sign": {"agree": 4, "disagree": 0}, "on_each_pair's_order": {"agree": 5, "disagree": 0, "too_close_to_tell": 1}, "mean_difference": -0.36, "mean_absolute_difference_as_percent_of_the_mean_size": 7.1, "mean_absolute_difference_in_changes_between_members_as_percent_of_their_mean_size": 18.7}, "r²SCAN against HSE06": {"on_each_member's_sign": {"agree": 4, "disagree": 0}, "on_each_pair's_order": {"agree": 5, "disagree": 0, "too_close_to_tell": 1}, "mean_difference": -0.828, "mean_absolute_difference_as_percent_of_the_mean_size": 16.4, "mean_absolute_difference_in_changes_between_members_as_percent_of_their_mean_size": 44.9}}}, {"quantity": "the level +2/0 with the passivant, in eV over the valence edge of orthorhombic Hf₀.₅Zr₀.₅O₂", "methods_and_checks": ["Plane-wave PAW DFT, with waves that fade out about a cutoff of 510 eV and end at 561, the one k-point (¼, ¼, ¼) and 0.01 eV of Gaussian smearing. The meta-GGA r²SCAN and the screened hybrid HSE06 each relaxed all the atoms, at a fixed lattice. The learned potential PET-MAD proposed the forms. Each defect is in its lowest held charge, and a group such as OH is whole unless a note says otherwise. A layer's band edges are calculated apart, in the same functional on a k-mesh, and lined up by the potential at its inner atoms. They are the bulk material's, and lack a thin layer's confinement, though a monolayer's are those of the lone sheet. A crystal's have r²SCAN's shift from spin–orbit coupling, which nothing else has, and a glass's lie in the tails of its bands. Against 10 measured activation energies of H₂'s reaction with dangling bonds and of the H's loss, with zero-point terms, HSE06 was 0.35 eV off on average (16% of their size). That missed our marks, but beat predicting no change between like cases. The others' mean misses were: HISS 0.36 eV (17%), r²SCAN 0.39 eV (18%). At the Si and Ge of a channel, its barriers counted from H₂ in the gas were on average 0.33 eV too low (21%), and its energies to free an H atom 0.48 eV too high (18%). Some of the measured barriers count from H₂ dissolved in the oxide, which could move that first error by 0.1 eV (6%) either way. Those are all in Si, SiGe, SiC or SiO₂, and no other material's, passivant's or step's energy was checked. r²SCAN's anharmonic X–H stretches were on average 2.6% from 12 measured ones, some of them on free surfaces. That failed our check, as it did no better between like cases than predicting no change. Against 10 measured levels of dangling bonds at Si and SiC under SiO₂, HSE06 was 0.58 eV off on average (28% of the gap). That failed our check, as it did no better between like cases than predicting no change. On Si its +1/0 levels were on average 0.31 eV too low (28%), and its 0/−1 levels 0.13 eV too high (12%). On SiC those of a C adatom over a second-layer C, which may not be the measured centre, were 2.01 eV too high (62%). Against 46 measured levels of main-group defects in bulk crystals, placed in the middle of such stacks' channels, HSE06 gave a value for 43, and was 0.13 eV off on average (7% of the gap). That missed our marks, but beat predicting no change between like cases. Against 24 measured levels of transition metals placed likewise, HSE06 was 0.18 eV off on average (13% of the gap). That passed our check. Against 9 measured levels in insulators, which are less surely assigned, HSE06 gave a value for 7, and was 0.54 eV off on average (8% of the insulator's calculated gap), mostly too low. That missed our marks, but beat predicting no change between like cases. Against 36 measured valence offsets at insulators, HSE06 was 0.73 eV off on average (36% of their size), mostly too low. That missed our marks, but beat predicting no change between like cases. HSE06's isotropic hyperfine couplings were a median of 22% from 9 measured ones. That missed our marks, but beat predicting no change between like cases."], "members": [{"member": "at a depth of -0.3 Å (O233, which was bonded to one Hf, one Si and one Zr)", "note": "In HSE06's charge +4 the passivant has left the vacancy's neighbours, and bonds only to O250 and O243. That charge's energies and levels are those of the open vacancy with the passivant beside it. In HSE06's charge +3 the passivant has left the vacancy's neighbours, and bonds only to O250 and O243. That charge's energies and levels are those of the open vacancy with the passivant beside it. With the passivant: In charge +4, +3 and +1 the atoms ended in different forms in HSE06 and r²SCAN, so part of their difference is one of structure. With the passivant: In HSE06's charge +1 the stack has rebonded well beyond the defect, and an atom over 5 Å away has moved by over 1 Å. Its energy and levels include that rearrangement.", "HSE06": 3.89, "HISS": 4.5, "TASK": 3.51, "r²SCAN": 3.01}, {"member": "at a depth of 0.6 Å (O145, which was bonded to one Hf and one Si)", "note": "In HSE06's charge +4 the passivant has left the vacancy's neighbours, and bonds only to O128 and O229. That charge's energies and levels are those of the open vacancy with the passivant beside it. Bare: In HSE06 these atoms have left their sites in the clean stack, by up to 2.1 Å: in charge +2, O135. The energies and levels of such a charge include that rearrangement. With the passivant: In HSE06 these atoms have left their sites in the clean stack, by up to 2.0 Å: in charge +4, O135. The energies and levels of such a charge include that rearrangement.", "HSE06": 3.95, "HISS": 4.63, "TASK": 3.28, "r²SCAN": 3.11}, {"member": "at a depth of 1.9 Å (O254, which was bonded to two Si)", "note": "In HSE06's charge +4 the passivant has left the vacancy's neighbours, and bonds only to O214 and O135. The vacancy has itself moved or spread, so that charge's energies and levels include a rearrangement, which the bare defect's may lack. In HSE06's charge +2 the passivant has left the vacancy's neighbours, and bonds only to O135 and O225. That charge's energies and levels are those of the open vacancy with the passivant beside it. In HSE06's charge 0 the added atoms are a molecule, H₂, with no bond to the stack. So they don't passivate it, and their binding energy is that molecule's own bond, less the cost of its place there. In HSE06's charge −1 the added atoms are a molecule, H₂, with no bond to the stack. So they don't passivate it, and their binding energy is that molecule's own bond, less the cost of its place there. Bare: In HSE06's charge +2 every held start rebonded, so that the defect left the site at which it was made, or spread into the glass. A level to a charge that stayed includes that rearrangement, which needn't be undone when the carrier returns. Bare: In r²SCAN charge +2 lies 0.37 eV lower, by its relaxation alone, once the defect has moved to a site nearby, which isn't counted here. Bare: In charge +2 the atoms ended in different forms in HSE06 and r²SCAN, so part of their difference is one of structure. With the passivant: In HSE06's charge +4 every held start rebonded, so that the defect left the site at which it was made, or spread into the glass. A level to a charge that stayed includes that rearrangement, which needn't be undone when the carrier returns. With the passivant: In charge +1 and −2 the atoms ended in different forms in HSE06 and r²SCAN, so part of their difference is one of structure.", "HSE06": 3.67, "HISS": 4.33, "TASK": 2.85, "r²SCAN": 2.8}, {"member": "at a depth of 5.7 Å (O149, which was bonded to two Si)", "note": "In HSE06's charge +4 the passivant has left the vacancy's neighbours, and bonds only to O202 and O226. That charge's energies and levels are those of the open vacancy with the passivant beside it. In HSE06's charge +3 the passivant has left the vacancy's neighbours, and bonds only to O202 and O226. That charge's energies and levels are those of the open vacancy with the passivant beside it. Bare: In HSE06 these atoms have left their sites in the clean stack, by up to 2.1 Å: in charge +2 and +1, O196. The energies and levels of such a charge include that rearrangement. Bare: In HSE06's charge +2 and +1 the stack has rebonded well beyond the defect, and an atom over 5 Å away has moved by over 1 Å. Its energy and levels include that rearrangement. With the passivant: In r²SCAN charge +4 lies 0.39 eV lower, by its relaxation alone, once the defect has moved to a site nearby, which isn't counted here. With the passivant: In HSE06 these atoms have left their sites in the clean stack, by up to 2.1 Å: in charge +4 and +3, O196; in charge +2, O237. The energies and levels of such a charge include that rearrangement. With the passivant: In HSE06's charge +4 and +3 the stack has rebonded well beyond the defect, and an atom over 5 Å away has moved by over 1 Å. Its energy and levels include that rearrangement.", "HSE06": 3.15, "HISS": 3.78, "TASK": 2.5, "r²SCAN": 2.27}], "agreement": {"margin": 0.05, "HISS against HSE06": {"on_each_member's_sign": {"agree": 4, "disagree": 0}, "on_each_pair's_order": {"agree": 6, "disagree": 0}, "mean_difference": 0.645, "mean_absolute_difference_as_percent_of_the_mean_size": 17.6, "mean_absolute_difference_in_changes_between_members_as_percent_of_their_mean_size": 9.2}, "TASK against HSE06": {"on_each_member's_sign": {"agree": 4, "disagree": 0}, "on_each_pair's_order": {"agree": 5, "disagree": 1}, "mean_difference": -0.63, "mean_absolute_difference_as_percent_of_the_mean_size": 17.2, "mean_absolute_difference_in_changes_between_members_as_percent_of_their_mean_size": 51.1}, "r²SCAN against HSE06": {"on_each_member's_sign": {"agree": 4, "disagree": 0}, "on_each_pair's_order": {"agree": 6, "disagree": 0}, "mean_difference": -0.868, "mean_absolute_difference_as_percent_of_the_mean_size": 23.7, "mean_absolute_difference_in_changes_between_members_as_percent_of_their_mean_size": 5.0}}}, {"quantity": "the level +1/0 with the passivant, in eV over the valence edge of orthorhombic Hf₀.₅Zr₀.₅O₂", "methods_and_checks": ["Plane-wave PAW DFT, with waves that fade out about a cutoff of 510 eV and end at 561, the one k-point (¼, ¼, ¼) and 0.01 eV of Gaussian smearing. The meta-GGA r²SCAN and the screened hybrid HSE06 each relaxed all the atoms, at a fixed lattice. The learned potential PET-MAD proposed the forms. Each defect is in its lowest held charge, and a group such as OH is whole unless a note says otherwise. A layer's band edges are calculated apart, in the same functional on a k-mesh, and lined up by the potential at its inner atoms. They are the bulk material's, and lack a thin layer's confinement, though a monolayer's are those of the lone sheet. A crystal's have r²SCAN's shift from spin–orbit coupling, which nothing else has, and a glass's lie in the tails of its bands. Against 10 measured activation energies of H₂'s reaction with dangling bonds and of the H's loss, with zero-point terms, HSE06 was 0.35 eV off on average (16% of their size). That missed our marks, but beat predicting no change between like cases. The others' mean misses were: HISS 0.36 eV (17%), r²SCAN 0.39 eV (18%). At the Si and Ge of a channel, its barriers counted from H₂ in the gas were on average 0.33 eV too low (21%), and its energies to free an H atom 0.48 eV too high (18%). Some of the measured barriers count from H₂ dissolved in the oxide, which could move that first error by 0.1 eV (6%) either way. Those are all in Si, SiGe, SiC or SiO₂, and no other material's, passivant's or step's energy was checked. r²SCAN's anharmonic X–H stretches were on average 2.6% from 12 measured ones, some of them on free surfaces. That failed our check, as it did no better between like cases than predicting no change. Against 10 measured levels of dangling bonds at Si and SiC under SiO₂, HSE06 was 0.58 eV off on average (28% of the gap). That failed our check, as it did no better between like cases than predicting no change. On Si its +1/0 levels were on average 0.31 eV too low (28%), and its 0/−1 levels 0.13 eV too high (12%). On SiC those of a C adatom over a second-layer C, which may not be the measured centre, were 2.01 eV too high (62%). Against 46 measured levels of main-group defects in bulk crystals, placed in the middle of such stacks' channels, HSE06 gave a value for 43, and was 0.13 eV off on average (7% of the gap). That missed our marks, but beat predicting no change between like cases. Against 24 measured levels of transition metals placed likewise, HSE06 was 0.18 eV off on average (13% of the gap). That passed our check. Against 9 measured levels in insulators, which are less surely assigned, HSE06 gave a value for 7, and was 0.54 eV off on average (8% of the insulator's calculated gap), mostly too low. That missed our marks, but beat predicting no change between like cases. Against 36 measured valence offsets at insulators, HSE06 was 0.73 eV off on average (36% of their size), mostly too low. That missed our marks, but beat predicting no change between like cases. HSE06's isotropic hyperfine couplings were a median of 22% from 9 measured ones. That missed our marks, but beat predicting no change between like cases."], "members": [{"member": "at a depth of -0.3 Å (O233, which was bonded to one Hf, one Si and one Zr)", "note": "In HSE06 these two charges are never the lowest together. In HSE06's charge +4 the passivant has left the vacancy's neighbours, and bonds only to O250 and O243. That charge's energies and levels are those of the open vacancy with the passivant beside it. In HSE06's charge +3 the passivant has left the vacancy's neighbours, and bonds only to O250 and O243. That charge's energies and levels are those of the open vacancy with the passivant beside it. With the passivant: In charge +4, +3 and +1 the atoms ended in different forms in HSE06 and r²SCAN, so part of their difference is one of structure. With the passivant: In HSE06's charge +1 the stack has rebonded well beyond the defect, and an atom over 5 Å away has moved by over 1 Å. Its energy and levels include that rearrangement.", "HSE06": 3.0, "HISS": 3.63, "TASK": 2.69, "r²SCAN": 2.05}, {"member": "at a depth of 0.6 Å (O145, which was bonded to one Hf and one Si)", "note": "In HSE06 these two charges are never the lowest together. In HSE06's charge +4 the passivant has left the vacancy's neighbours, and bonds only to O128 and O229. That charge's energies and levels are those of the open vacancy with the passivant beside it. Bare: In HSE06 these atoms have left their sites in the clean stack, by up to 2.1 Å: in charge +2, O135. The energies and levels of such a charge include that rearrangement. With the passivant: In HSE06 these atoms have left their sites in the clean stack, by up to 2.0 Å: in charge +4, O135. The energies and levels of such a charge include that rearrangement.", "HSE06": 3.11, "HISS": 3.83, "TASK": 2.12, "r²SCAN": 2.26}, {"member": "at a depth of 1.9 Å (O254, which was bonded to two Si)", "note": "In HSE06 these two charges are never the lowest together. In HSE06's charge +4 the passivant has left the vacancy's neighbours, and bonds only to O214 and O135. The vacancy has itself moved or spread, so that charge's energies and levels include a rearrangement, which the bare defect's may lack. In HSE06's charge +2 the passivant has left the vacancy's neighbours, and bonds only to O135 and O225. That charge's energies and levels are those of the open vacancy with the passivant beside it. In HSE06's charge 0 the added atoms are a molecule, H₂, with no bond to the stack. So they don't passivate it, and their binding energy is that molecule's own bond, less the cost of its place there. In HSE06's charge −1 the added atoms are a molecule, H₂, with no bond to the stack. So they don't passivate it, and their binding energy is that molecule's own bond, less the cost of its place there. Bare: In HSE06's charge +2 every held start rebonded, so that the defect left the site at which it was made, or spread into the glass. A level to a charge that stayed includes that rearrangement, which needn't be undone when the carrier returns. Bare: In r²SCAN charge +2 lies 0.37 eV lower, by its relaxation alone, once the defect has moved to a site nearby, which isn't counted here. Bare: In charge +2 the atoms ended in different forms in HSE06 and r²SCAN, so part of their difference is one of structure. With the passivant: In HSE06's charge +4 every held start rebonded, so that the defect left the site at which it was made, or spread into the glass. A level to a charge that stayed includes that rearrangement, which needn't be undone when the carrier returns. With the passivant: In charge +1 and −2 the atoms ended in different forms in HSE06 and r²SCAN, so part of their difference is one of structure.", "HSE06": 1.98, "HISS": 2.75, "TASK": 0.66, "r²SCAN": 0.92}, {"member": "at a depth of 5.7 Å (O149, which was bonded to two Si)", "note": "In HSE06 these two charges are never the lowest together. In HSE06's charge +4 the passivant has left the vacancy's neighbours, and bonds only to O202 and O226. That charge's energies and levels are those of the open vacancy with the passivant beside it. In HSE06's charge +3 the passivant has left the vacancy's neighbours, and bonds only to O202 and O226. That charge's energies and levels are those of the open vacancy with the passivant beside it. Bare: In HSE06 these atoms have left their sites in the clean stack, by up to 2.1 Å: in charge +2 and +1, O196. The energies and levels of such a charge include that rearrangement. Bare: In HSE06's charge +2 and +1 the stack has rebonded well beyond the defect, and an atom over 5 Å away has moved by over 1 Å. Its energy and levels include that rearrangement. With the passivant: In r²SCAN charge +4 lies 0.39 eV lower, by its relaxation alone, once the defect has moved to a site nearby, which isn't counted here. With the passivant: In HSE06 these atoms have left their sites in the clean stack, by up to 2.1 Å: in charge +4 and +3, O196; in charge +2, O237. The energies and levels of such a charge include that rearrangement. With the passivant: In HSE06's charge +4 and +3 the stack has rebonded well beyond the defect, and an atom over 5 Å away has moved by over 1 Å. Its energy and levels include that rearrangement.", "HSE06": 1.01, "HISS": 1.59, "TASK": 0.03, "r²SCAN": 0.25}], "agreement": {"margin": 0.05, "HISS against HSE06": {"on_each_member's_sign": {"agree": 4, "disagree": 0}, "on_each_pair's_order": {"agree": 6, "disagree": 0}, "mean_difference": 0.675, "mean_absolute_difference_as_percent_of_the_mean_size": 29.7, "mean_absolute_difference_in_changes_between_members_as_percent_of_their_mean_size": 9.0}, "TASK against HSE06": {"on_each_member's_sign": {"agree": 3, "disagree": 0, "too_close_to_tell": 1}, "on_each_pair's_order": {"agree": 5, "disagree": 1}, "mean_difference": -0.9, "mean_absolute_difference_as_percent_of_the_mean_size": 39.6, "mean_absolute_difference_in_changes_between_members_as_percent_of_their_mean_size": 41.5}, "r²SCAN against HSE06": {"on_each_member's_sign": {"agree": 4, "disagree": 0}, "on_each_pair's_order": {"agree": 6, "disagree": 0}, "mean_difference": -0.905, "mean_absolute_difference_as_percent_of_the_mean_size": 39.8, "mean_absolute_difference_in_changes_between_members_as_percent_of_their_mean_size": 13.7}}}, {"quantity": "the level 0/−1 with the passivant, in eV over the valence edge of orthorhombic Hf₀.₅Zr₀.₅O₂", "methods_and_checks": ["Plane-wave PAW DFT, with waves that fade out about a cutoff of 510 eV and end at 561, the one k-point (¼, ¼, ¼) and 0.01 eV of Gaussian smearing. The meta-GGA r²SCAN and the screened hybrid HSE06 each relaxed all the atoms, at a fixed lattice. The learned potential PET-MAD proposed the forms. Each defect is in its lowest held charge, and a group such as OH is whole unless a note says otherwise. A layer's band edges are calculated apart, in the same functional on a k-mesh, and lined up by the potential at its inner atoms. They are the bulk material's, and lack a thin layer's confinement, though a monolayer's are those of the lone sheet. A crystal's have r²SCAN's shift from spin–orbit coupling, which nothing else has, and a glass's lie in the tails of its bands. Against 10 measured activation energies of H₂'s reaction with dangling bonds and of the H's loss, with zero-point terms, HSE06 was 0.35 eV off on average (16% of their size). That missed our marks, but beat predicting no change between like cases. The others' mean misses were: HISS 0.36 eV (17%), r²SCAN 0.39 eV (18%). At the Si and Ge of a channel, its barriers counted from H₂ in the gas were on average 0.33 eV too low (21%), and its energies to free an H atom 0.48 eV too high (18%). Some of the measured barriers count from H₂ dissolved in the oxide, which could move that first error by 0.1 eV (6%) either way. Those are all in Si, SiGe, SiC or SiO₂, and no other material's, passivant's or step's energy was checked. r²SCAN's anharmonic X–H stretches were on average 2.6% from 12 measured ones, some of them on free surfaces. That failed our check, as it did no better between like cases than predicting no change. Against 10 measured levels of dangling bonds at Si and SiC under SiO₂, HSE06 was 0.58 eV off on average (28% of the gap). That failed our check, as it did no better between like cases than predicting no change. On Si its +1/0 levels were on average 0.31 eV too low (28%), and its 0/−1 levels 0.13 eV too high (12%). On SiC those of a C adatom over a second-layer C, which may not be the measured centre, were 2.01 eV too high (62%). Against 46 measured levels of main-group defects in bulk crystals, placed in the middle of such stacks' channels, HSE06 gave a value for 43, and was 0.13 eV off on average (7% of the gap). That missed our marks, but beat predicting no change between like cases. Against 24 measured levels of transition metals placed likewise, HSE06 was 0.18 eV off on average (13% of the gap). That passed our check. Against 9 measured levels in insulators, which are less surely assigned, HSE06 gave a value for 7, and was 0.54 eV off on average (8% of the insulator's calculated gap), mostly too low. That missed our marks, but beat predicting no change between like cases. Against 36 measured valence offsets at insulators, HSE06 was 0.73 eV off on average (36% of their size), mostly too low. That missed our marks, but beat predicting no change between like cases. HSE06's isotropic hyperfine couplings were a median of 22% from 9 measured ones. That missed our marks, but beat predicting no change between like cases."], "members": [{"member": "at a depth of -0.3 Å (O233, which was bonded to one Hf, one Si and one Zr)", "note": "In HSE06 these two charges are never the lowest together. In HSE06's charge +4 the passivant has left the vacancy's neighbours, and bonds only to O250 and O243. That charge's energies and levels are those of the open vacancy with the passivant beside it. In HSE06's charge +3 the passivant has left the vacancy's neighbours, and bonds only to O250 and O243. That charge's energies and levels are those of the open vacancy with the passivant beside it. With the passivant: In charge +4, +3 and +1 the atoms ended in different forms in HSE06 and r²SCAN, so part of their difference is one of structure. With the passivant: In HSE06's charge +1 the stack has rebonded well beyond the defect, and an atom over 5 Å away has moved by over 1 Å. Its energy and levels include that rearrangement.", "HSE06": 5.14, "HISS": 5.97, "TASK": 4.59, "r²SCAN": 4.34}, {"member": "at a depth of 1.9 Å (O254, which was bonded to two Si)", "note": "In HSE06 these two charges are never the lowest together. In HSE06's charge +4 the passivant has left the vacancy's neighbours, and bonds only to O214 and O135. The vacancy has itself moved or spread, so that charge's energies and levels include a rearrangement, which the bare defect's may lack. In HSE06's charge +2 the passivant has left the vacancy's neighbours, and bonds only to O135 and O225. That charge's energies and levels are those of the open vacancy with the passivant beside it. In HSE06's charge 0 the added atoms are a molecule, H₂, with no bond to the stack. So they don't passivate it, and their binding energy is that molecule's own bond, less the cost of its place there. In HSE06's charge −1 the added atoms are a molecule, H₂, with no bond to the stack. So they don't passivate it, and their binding energy is that molecule's own bond, less the cost of its place there. Bare: In HSE06's charge +2 every held start rebonded, so that the defect left the site at which it was made, or spread into the glass. A level to a charge that stayed includes that rearrangement, which needn't be undone when the carrier returns. Bare: In r²SCAN charge +2 lies 0.37 eV lower, by its relaxation alone, once the defect has moved to a site nearby, which isn't counted here. Bare: In charge +2 the atoms ended in different forms in HSE06 and r²SCAN, so part of their difference is one of structure. With the passivant: In HSE06's charge +4 every held start rebonded, so that the defect left the site at which it was made, or spread into the glass. A level to a charge that stayed includes that rearrangement, which needn't be undone when the carrier returns. With the passivant: In charge +1 and −2 the atoms ended in different forms in HSE06 and r²SCAN, so part of their difference is one of structure.", "HSE06": 5.29, "HISS": 5.96, "TASK": 5.0, "r²SCAN": 4.51}], "agreement": {"margin": 0.05, "HISS against HSE06": {"on_each_member's_sign": {"agree": 2, "disagree": 0}, "on_each_pair's_order": {"agree": 0, "disagree": 0, "too_close_to_tell": 1}, "mean_difference": 0.75, "mean_absolute_difference_as_percent_of_the_mean_size": 14.4, "mean_absolute_difference_in_changes_between_members_as_percent_of_their_mean_size": 106.7}, "TASK against HSE06": {"on_each_member's_sign": {"agree": 2, "disagree": 0}, "on_each_pair's_order": {"agree": 1, "disagree": 0}, "mean_difference": -0.42, "mean_absolute_difference_as_percent_of_the_mean_size": 8.1, "mean_absolute_difference_in_changes_between_members_as_percent_of_their_mean_size": 173.3}, "r²SCAN against HSE06": {"on_each_member's_sign": {"agree": 2, "disagree": 0}, "on_each_pair's_order": {"agree": 1, "disagree": 0}, "mean_difference": -0.79, "mean_absolute_difference_as_percent_of_the_mean_size": 15.1, "mean_absolute_difference_in_changes_between_members_as_percent_of_their_mean_size": 13.3}}}, {"quantity": "the level 0/−2 with the passivant, in eV over the valence edge of orthorhombic Hf₀.₅Zr₀.₅O₂", "methods_and_checks": ["Plane-wave PAW DFT, with waves that fade out about a cutoff of 510 eV and end at 561, the one k-point (¼, ¼, ¼) and 0.01 eV of Gaussian smearing. The meta-GGA r²SCAN and the screened hybrid HSE06 each relaxed all the atoms, at a fixed lattice. The learned potential PET-MAD proposed the forms. Each defect is in its lowest held charge, and a group such as OH is whole unless a note says otherwise. A layer's band edges are calculated apart, in the same functional on a k-mesh, and lined up by the potential at its inner atoms. They are the bulk material's, and lack a thin layer's confinement, though a monolayer's are those of the lone sheet. A crystal's have r²SCAN's shift from spin–orbit coupling, which nothing else has, and a glass's lie in the tails of its bands. Against 10 measured activation energies of H₂'s reaction with dangling bonds and of the H's loss, with zero-point terms, HSE06 was 0.35 eV off on average (16% of their size). That missed our marks, but beat predicting no change between like cases. The others' mean misses were: HISS 0.36 eV (17%), r²SCAN 0.39 eV (18%). At the Si and Ge of a channel, its barriers counted from H₂ in the gas were on average 0.33 eV too low (21%), and its energies to free an H atom 0.48 eV too high (18%). Some of the measured barriers count from H₂ dissolved in the oxide, which could move that first error by 0.1 eV (6%) either way. Those are all in Si, SiGe, SiC or SiO₂, and no other material's, passivant's or step's energy was checked. r²SCAN's anharmonic X–H stretches were on average 2.6% from 12 measured ones, some of them on free surfaces. That failed our check, as it did no better between like cases than predicting no change. Against 10 measured levels of dangling bonds at Si and SiC under SiO₂, HSE06 was 0.58 eV off on average (28% of the gap). That failed our check, as it did no better between like cases than predicting no change. On Si its +1/0 levels were on average 0.31 eV too low (28%), and its 0/−1 levels 0.13 eV too high (12%). On SiC those of a C adatom over a second-layer C, which may not be the measured centre, were 2.01 eV too high (62%). Against 46 measured levels of main-group defects in bulk crystals, placed in the middle of such stacks' channels, HSE06 gave a value for 43, and was 0.13 eV off on average (7% of the gap). That missed our marks, but beat predicting no change between like cases. Against 24 measured levels of transition metals placed likewise, HSE06 was 0.18 eV off on average (13% of the gap). That passed our check. Against 9 measured levels in insulators, which are less surely assigned, HSE06 gave a value for 7, and was 0.54 eV off on average (8% of the insulator's calculated gap), mostly too low. That missed our marks, but beat predicting no change between like cases. Against 36 measured valence offsets at insulators, HSE06 was 0.73 eV off on average (36% of their size), mostly too low. That missed our marks, but beat predicting no change between like cases. HSE06's isotropic hyperfine couplings were a median of 22% from 9 measured ones. That missed our marks, but beat predicting no change between like cases."], "members": [{"member": "at a depth of -0.3 Å (O233, which was bonded to one Hf, one Si and one Zr)", "note": "In HSE06's charge +4 the passivant has left the vacancy's neighbours, and bonds only to O250 and O243. That charge's energies and levels are those of the open vacancy with the passivant beside it. In HSE06's charge +3 the passivant has left the vacancy's neighbours, and bonds only to O250 and O243. That charge's energies and levels are those of the open vacancy with the passivant beside it. With the passivant: In charge +4, +3 and +1 the atoms ended in different forms in HSE06 and r²SCAN, so part of their difference is one of structure. With the passivant: In HSE06's charge +1 the stack has rebonded well beyond the defect, and an atom over 5 Å away has moved by over 1 Å. Its energy and levels include that rearrangement.", "HSE06": 4.97, "HISS": 5.79, "TASK": 4.38, "r²SCAN": 4.16}, {"member": "at a depth of 1.9 Å (O254, which was bonded to two Si)", "note": "In HSE06's charge +4 the passivant has left the vacancy's neighbours, and bonds only to O214 and O135. The vacancy has itself moved or spread, so that charge's energies and levels include a rearrangement, which the bare defect's may lack. In HSE06's charge +2 the passivant has left the vacancy's neighbours, and bonds only to O135 and O225. That charge's energies and levels are those of the open vacancy with the passivant beside it. In HSE06's charge 0 the added atoms are a molecule, H₂, with no bond to the stack. So they don't passivate it, and their binding energy is that molecule's own bond, less the cost of its place there. In HSE06's charge −1 the added atoms are a molecule, H₂, with no bond to the stack. So they don't passivate it, and their binding energy is that molecule's own bond, less the cost of its place there. Bare: In HSE06's charge +2 every held start rebonded, so that the defect left the site at which it was made, or spread into the glass. A level to a charge that stayed includes that rearrangement, which needn't be undone when the carrier returns. Bare: In r²SCAN charge +2 lies 0.37 eV lower, by its relaxation alone, once the defect has moved to a site nearby, which isn't counted here. Bare: In charge +2 the atoms ended in different forms in HSE06 and r²SCAN, so part of their difference is one of structure. With the passivant: In HSE06's charge +4 every held start rebonded, so that the defect left the site at which it was made, or spread into the glass. A level to a charge that stayed includes that rearrangement, which needn't be undone when the carrier returns. With the passivant: In charge +1 and −2 the atoms ended in different forms in HSE06 and r²SCAN, so part of their difference is one of structure.", "HSE06": 4.66, "HISS": 5.36, "TASK": 4.32, "r²SCAN": 3.86}], "agreement": {"margin": 0.05, "HISS against HSE06": {"on_each_member's_sign": {"agree": 2, "disagree": 0}, "on_each_pair's_order": {"agree": 1, "disagree": 0}, "mean_difference": 0.76, "mean_absolute_difference_as_percent_of_the_mean_size": 15.8, "mean_absolute_difference_in_changes_between_members_as_percent_of_their_mean_size": 38.7}, "TASK against HSE06": {"on_each_member's_sign": {"agree": 2, "disagree": 0}, "on_each_pair's_order": {"agree": 1, "disagree": 0}, "mean_difference": -0.465, "mean_absolute_difference_as_percent_of_the_mean_size": 9.7, "mean_absolute_difference_in_changes_between_members_as_percent_of_their_mean_size": 80.6}, "r²SCAN against HSE06": {"on_each_member's_sign": {"agree": 2, "disagree": 0}, "on_each_pair's_order": {"agree": 1, "disagree": 0}, "mean_difference": -0.805, "mean_absolute_difference_as_percent_of_the_mean_size": 16.7, "mean_absolute_difference_in_changes_between_members_as_percent_of_their_mean_size": 3.2}}}, {"quantity": "the level −1/−2 with the passivant, in eV over the valence edge of orthorhombic Hf₀.₅Zr₀.₅O₂", "methods_and_checks": ["Plane-wave PAW DFT, with waves that fade out about a cutoff of 510 eV and end at 561, the one k-point (¼, ¼, ¼) and 0.01 eV of Gaussian smearing. The meta-GGA r²SCAN and the screened hybrid HSE06 each relaxed all the atoms, at a fixed lattice. The learned potential PET-MAD proposed the forms. Each defect is in its lowest held charge, and a group such as OH is whole unless a note says otherwise. A layer's band edges are calculated apart, in the same functional on a k-mesh, and lined up by the potential at its inner atoms. They are the bulk material's, and lack a thin layer's confinement, though a monolayer's are those of the lone sheet. A crystal's have r²SCAN's shift from spin–orbit coupling, which nothing else has, and a glass's lie in the tails of its bands. Against 10 measured activation energies of H₂'s reaction with dangling bonds and of the H's loss, with zero-point terms, HSE06 was 0.35 eV off on average (16% of their size). That missed our marks, but beat predicting no change between like cases. The others' mean misses were: HISS 0.36 eV (17%), r²SCAN 0.39 eV (18%). At the Si and Ge of a channel, its barriers counted from H₂ in the gas were on average 0.33 eV too low (21%), and its energies to free an H atom 0.48 eV too high (18%). Some of the measured barriers count from H₂ dissolved in the oxide, which could move that first error by 0.1 eV (6%) either way. Those are all in Si, SiGe, SiC or SiO₂, and no other material's, passivant's or step's energy was checked. r²SCAN's anharmonic X–H stretches were on average 2.6% from 12 measured ones, some of them on free surfaces. That failed our check, as it did no better between like cases than predicting no change. Against 10 measured levels of dangling bonds at Si and SiC under SiO₂, HSE06 was 0.58 eV off on average (28% of the gap). That failed our check, as it did no better between like cases than predicting no change. On Si its +1/0 levels were on average 0.31 eV too low (28%), and its 0/−1 levels 0.13 eV too high (12%). On SiC those of a C adatom over a second-layer C, which may not be the measured centre, were 2.01 eV too high (62%). Against 46 measured levels of main-group defects in bulk crystals, placed in the middle of such stacks' channels, HSE06 gave a value for 43, and was 0.13 eV off on average (7% of the gap). That missed our marks, but beat predicting no change between like cases. Against 24 measured levels of transition metals placed likewise, HSE06 was 0.18 eV off on average (13% of the gap). That passed our check. Against 9 measured levels in insulators, which are less surely assigned, HSE06 gave a value for 7, and was 0.54 eV off on average (8% of the insulator's calculated gap), mostly too low. That missed our marks, but beat predicting no change between like cases. Against 36 measured valence offsets at insulators, HSE06 was 0.73 eV off on average (36% of their size), mostly too low. That missed our marks, but beat predicting no change between like cases. HSE06's isotropic hyperfine couplings were a median of 22% from 9 measured ones. That missed our marks, but beat predicting no change between like cases."], "members": [{"member": "at a depth of -0.3 Å (O233, which was bonded to one Hf, one Si and one Zr)", "note": "In HSE06 these two charges are never the lowest together. In HSE06's charge +4 the passivant has left the vacancy's neighbours, and bonds only to O250 and O243. That charge's energies and levels are those of the open vacancy with the passivant beside it. In HSE06's charge +3 the passivant has left the vacancy's neighbours, and bonds only to O250 and O243. That charge's energies and levels are those of the open vacancy with the passivant beside it. With the passivant: In charge +4, +3 and +1 the atoms ended in different forms in HSE06 and r²SCAN, so part of their difference is one of structure. With the passivant: In HSE06's charge +1 the stack has rebonded well beyond the defect, and an atom over 5 Å away has moved by over 1 Å. Its energy and levels include that rearrangement.", "HSE06": 4.79, "HISS": 5.61, "TASK": 4.17, "r²SCAN": 3.97}, {"member": "at a depth of 1.9 Å (O254, which was bonded to two Si)", "note": "In HSE06 these two charges are never the lowest together. In HSE06's charge +4 the passivant has left the vacancy's neighbours, and bonds only to O214 and O135. The vacancy has itself moved or spread, so that charge's energies and levels include a rearrangement, which the bare defect's may lack. In HSE06's charge +2 the passivant has left the vacancy's neighbours, and bonds only to O135 and O225. That charge's energies and levels are those of the open vacancy with the passivant beside it. In HSE06's charge 0 the added atoms are a molecule, H₂, with no bond to the stack. So they don't passivate it, and their binding energy is that molecule's own bond, less the cost of its place there. In HSE06's charge −1 the added atoms are a molecule, H₂, with no bond to the stack. So they don't passivate it, and their binding energy is that molecule's own bond, less the cost of its place there. Bare: In HSE06's charge +2 every held start rebonded, so that the defect left the site at which it was made, or spread into the glass. A level to a charge that stayed includes that rearrangement, which needn't be undone when the carrier returns. Bare: In r²SCAN charge +2 lies 0.37 eV lower, by its relaxation alone, once the defect has moved to a site nearby, which isn't counted here. Bare: In charge +2 the atoms ended in different forms in HSE06 and r²SCAN, so part of their difference is one of structure. With the passivant: In HSE06's charge +4 every held start rebonded, so that the defect left the site at which it was made, or spread into the glass. A level to a charge that stayed includes that rearrangement, which needn't be undone when the carrier returns. With the passivant: In charge +1 and −2 the atoms ended in different forms in HSE06 and r²SCAN, so part of their difference is one of structure.", "HSE06": 4.02, "HISS": 4.76, "TASK": 3.65, "r²SCAN": 3.21}], "agreement": {"margin": 0.05, "HISS against HSE06": {"on_each_member's_sign": {"agree": 2, "disagree": 0}, "on_each_pair's_order": {"agree": 1, "disagree": 0}, "mean_absolute_difference_as_percent_of_the_mean_size": 17.7, "mean_absolute_difference_in_changes_between_members_as_percent_of_their_mean_size": 10.4}, "TASK against HSE06": {"on_each_member's_sign": {"agree": 2, "disagree": 0}, "on_each_pair's_order": {"agree": 1, "disagree": 0}, "mean_difference": -0.495, "mean_absolute_difference_as_percent_of_the_mean_size": 11.2, "mean_absolute_difference_in_changes_between_members_as_percent_of_their_mean_size": 32.5}, "r²SCAN against HSE06": {"on_each_member's_sign": {"agree": 2, "disagree": 0}, "on_each_pair's_order": {"agree": 1, "disagree": 0}, "mean_difference": -0.815, "mean_absolute_difference_as_percent_of_the_mean_size": 18.5, "mean_absolute_difference_in_changes_between_members_as_percent_of_their_mean_size": 1.3}}}]}